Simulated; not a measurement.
{"formula": "Ag8Cr3O12I2", "space_group": "P6_3/m", "property": "electric field gradients and quadrupole couplings", "method": {"name": "r²SCAN", "program": "dft", "known_error": "In our tests on 74 crystals, 83 quadrupole couplings of various elements lay typically 10% from the measured ones, and within 25% four times in five, though small ones can be far off."}, "notes": ["The gradients are for atoms at rest. Vzz is the tensor's principal value of largest size. A coupling is the size of eQVzz/h, for the isotope's tabulated quadrupole moment Q (Stone, IAEA, INDC(NDS)-0833, 2021). A site's number counts its element's sites in the structure's order.", "Spin–orbit coupling is left out, which can move the gradients at and beside I. In our tests it moved some heavy elements' by next to nothing, and Bi's in Bi₂Se₃ by over half.", "The remaining notes are on the crystal's structure and ground state.", "The gap in r²SCAN is typically 20 to 30% too narrow, by our tests."], "values": {"sites": {"Ag1": {"Vzz_1e21_V_per_m2": 3.22, "asymmetry": 0.0}, "Ag2": {"Vzz_1e21_V_per_m2": -5.52, "asymmetry": 0.0}, "Ag3": {"Vzz_1e21_V_per_m2": -2.66, "asymmetry": 0.23}, "Cr": {"Vzz_1e21_V_per_m2": 1.45, "asymmetry": 0.21, "isotope": "53Cr", "quadrupole_coupling_size_MHz": 5.24, "highest_NQR_line_MHz": 2.64}, "I": {"Vzz_1e21_V_per_m2": -13.4, "asymmetry": 0.0, "Vzz_axis": "along c (towards a neighbouring Ag)", "isotope": "127I", "quadrupole_coupling_size_MHz": 224, "highest_NQR_line_MHz": 67.1}, "O1": {"Vzz_1e21_V_per_m2": 3.2, "asymmetry": 0.2, "isotope": "17O", "quadrupole_coupling_size_MHz": 1.98, "highest_NQR_line_MHz": 0.589}, "O2": {"Vzz_1e21_V_per_m2": 3.2, "asymmetry": 0.7, "isotope": "17O", "quadrupole_coupling_size_MHz": 1.98, "highest_NQR_line_MHz": 0.551}, "O3": {"Vzz_1e21_V_per_m2": 2.77, "asymmetry": 0.23, "isotope": "17O", "quadrupole_coupling_size_MHz": 1.72, "highest_NQR_line_MHz": 0.509}}}, "structure": {"cell": {"a": 9.418, "c": 10.203}, "sites": [["Ag", "2b", 0, 0, 0], ["Ag", "2c", "1/3", "2/3", 0.25], ["Ag", "12i", -0.0035, 0.3691, 0.5741], ["Cr", "6h", 0.0022, 0.2815, 0.25], ["I", "4f", "1/3", "2/3", 0.5247], ["O", "6h", 0.0402, 0.4742, 0.25], ["O", "6h", 0.3484, 0.1949, 0.25], ["O", "12i", 0.083, 0.253, 0.1146]], "relaxed_in": "r²SCAN", "starting_structure": "a calculated one from the Materials Project"}, "ground_state": {"method": "r²SCAN", "program": "dft", "energy_above_hull_meV_per_atom": 0, "magnetic_order": "none"}, "notes_on_the_results": {"notes": ["By Löwdin's projections, I's p orbital along the axis of Vzz holds 1.80 electrons, and the two across it 1.75 each on average. These counts move charge from anions to cations, so they compare only between sites with like neighbours, and to about 0.03 electron. In our tests an imbalance of under 0.2 electron followed the gradient poorly."]}, "run_times": {"this_property": ["r²SCAN single point with electric field gradients (50 atoms, 4×4×4 k-mesh): 24 s on 16 vCPUs (Intel Xeon).", "r²SCAN single point (50 atoms, 4×4×4 k-mesh): 57 s on 16 vCPUs (Intel Xeon).", "Together these used 22 vCPU-minutes."]}}